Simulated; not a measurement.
{"formula": "Ti3MoIr", "space_group": "Cmcm", "property": "electric field gradients and quadrupole couplings", "method": {"name": "r²SCAN", "program": "dft", "known_error": "These runs use the DFT code's usual PAW data, as the ground state did."}, "notes": ["The gradients are for atoms at rest. Vzz is the tensor's principal value of largest size. A coupling is the size of eQVzz/h, for the isotope's tabulated quadrupole moment Q (Stone, IAEA, INDC(NDS)-0833, 2021). A site's number counts its element's sites in the structure's order.", "Spin–orbit coupling is left out, which can move the gradients at and beside Ir. In our tests it moved some heavy elements' by next to nothing, and Bi's in Bi₂Se₃ by over half.", "The gradients are those of the magnetic state, whose order, uneven filling of the orbitals or slight distortion can give a site a gradient or an asymmetry that the structure's symmetry forbids. Where it makes a site's atoms differ, the largest is given. An NQR line leaves out the hyperfine field of that order, which would split it.", "The remaining notes are on the crystal's structure and ground state.", "r²SCAN can give a metal moments that are too large, or that the real one lacks, and can choose the wrong order."], "caution": "Some of these results are doubtful; see the notes after them.", "values": {"sites": {"Ti1": {"Vzz_1e21_V_per_m2": -0.59, "asymmetry": 0.29, "isotope": "49Ti", "quadrupole_coupling_size_MHz": 3.51, "highest_NQR_line_MHz": 0.745}, "Ti2": {"Vzz_1e21_V_per_m2": -0.9, "asymmetry": 0.07, "isotope": "49Ti", "quadrupole_coupling_size_MHz": 5.36, "highest_NQR_line_MHz": 1.15}, "Ti3": {"Vzz_1e21_V_per_m2": 1.25, "asymmetry": 0.21, "isotope": "49Ti", "quadrupole_coupling_size_MHz": 7.45, "highest_NQR_line_MHz": 1.59}, "Mo": {"Vzz_1e21_V_per_m2": -1.4, "asymmetry": 0.26, "isotope": "95Mo", "quadrupole_coupling_size_MHz": 0.745, "highest_NQR_line_MHz": 0.221}, "Ir": {"Vzz_1e21_V_per_m2": 2.71, "asymmetry": 0.29, "Vzz_axis": "along b", "isotope": "191Ir", "quadrupole_coupling_size_MHz": 53.4, "highest_NQR_line_MHz": 27.1}}}, "structure": {"cell": {"a": 4.439, "b": 15.83, "c": 4.44}, "sites": [["Ti", "4c", 0, 0.0589, 0.25], ["Ti", "4c", 0, 0.2499, 0.25], ["Ti", "4c", 0, 0.4406, 0.25], ["Mo", "4c", 0, 0.8499, 0.25], ["Ir", "4c", 0, 0.6501, 0.25]], "relaxed_in": "r²SCAN", "starting_structure": "a calculated one from the Alexandria database"}, "ground_state": {"method": "r²SCAN", "program": "dft", "energy_above_hull_meV_per_atom": 0, "magnetic_order": "antiferromagnetic"}, "notes_on_the_results": {"notes": ["At Ir, a coarser mesh of k-points changes the gradient by 5%.", "By Löwdin's projections in the DFT code, Ir's d orbitals hold 7.93 electrons, and dxy + dx²−y² − (dxz + dyz)/2 − dz² is −0.03, with z along the axis of Vzz. These counts move charge from anions to cations, so they compare only between sites with like neighbours, and to about 0.03 electron. A positive imbalance makes Vzz more positive, but uneven p orbitals, which aren't counted, often outweigh it.", "The gradient at Ir is less sure than the known error says.", "At Ti1, Ti2, Ti3 and Mo, a coarser mesh of k-points may change the gradient by up to a quarter, or by 0.04 × 10²¹ V/m² where it is small."]}, "run_times": {"this_property": ["r²SCAN single point with electric field gradients (20 atoms, 594 k-points, spin-polarised): 2.6 min on 16 vCPUs (Intel Xeon).", "r²SCAN single point with electric field gradients on a coarser k-mesh as a check (20 atoms, 324 k-points, spin-polarised): 88 s on 16 vCPUs (Intel Xeon).", "r²SCAN single point (20 atoms, 288 k-points, spin-polarised): 83 s on 16 vCPUs (AMD EPYC).", "Together these used 87 vCPU-minutes."]}}